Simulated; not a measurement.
{"film": "amorphous In–Ga–Zn oxide (In:Ga:Zn = 1:2:1)", "defect": "one added H", "series": "Added H atoms in amorphous In–Ga–Zn oxide (In:Ga:Zn = 1:2:1), from site to site", "method": "Plane-wave PAW DFT in our DFT code, at the one k-point (¼, ¼, ¼) and at the film's own fixed lattice. r²SCAN found the structures, with the middle of a smooth cutoff at 330 eV in the searches and then at 540 eV. HSE06, DD-PBE0 and HISS are single points at those structures, at 510 eV. DD-PBE0 has 1/ε∞ = 0.287 of exact exchange, by the film's calculated ε∞, and HISS is a double range-separated hybrid. An even number of electrons was relaxed without spin, and then tested for a lower magnetic state in r²SCAN, but in the hybrids only at saddles with a narrow gap. \"HSE06, relaxed\" is no single point, but has each structure converged again in HSE06. At each charge DFT relaxed starting structures about the site, and for a full shell that stayed there a learned potential proposed more. The lowest form at the site was taken, which needn't be the lowest in the cell. Where hops were searched, it then settled, step by step, into any lower minimum that it reaches with its electrons kept, either over less than 0.2 eV or, if that minimum is no hop away, by a way no higher than its lowest hop. Values are for the settled form unless they say otherwise. H was searched throughout one sphere, of radius 3.5 Å about an O, so its forms lie at different places. At +1 it's a hydroxyl. At −1 it was searched as H⁻ on metal, and separately as a hydroxyl beside two electrons that metals trap within 4.2 Å of the H, and a level takes the lower of those in each method unless it says otherwise. That second search mostly began by drawing two metals together as the O between them made way. It had no learned potential, hops or settling, so how fast its form arises is unknown, and charge 0 wasn't started from it. A hop moves an O or H by over 1.5 Å to another site, or changes what an H is bonded to. It keeps any trapped electrons at every minimum and saddle on its way, and in r²SCAN has a barrier back of at least 0.15 eV. Its barrier is r²SCAN's highest saddle over the start, with no zero-point energy or correction for images. Where it has several, those within 0.1 eV of that one were tested too, and some lower ones, as where its prefactor is large. Its rate adds the waiting time over any of them that lengthens the wait by a quarter or more in some method. An untested one may still be the slowest. A rate is along that one way, and counts no time in any minimum but the start. A hop's end may fall further. A single hop may be undone, so these aren't the activation energies of diffusion. Climbing-image nudged elastic bands (NEBs) ran towards the likeliest neighbouring minima. A saddle was sought at each hump, and any that converged was relaxed down both sides, until saddles, or NEBs with no hump, joined the two ends, or a few rounds had run. The lowest hops found are given, with each sort of end in turn. Rates are from harmonic transition-state theory with quantum modes and no thermal expansion, times Skodje and Truhlar's tunnelling factor for a parabolic barrier. A prefactor is one saddle's rate divided by exp(−barrier/kT), so it includes the zero-point energy, which the barrier leaves out. Every method's rate has r²SCAN's prefactor, in which any other mode within 15 cm⁻¹ of zero counts as 15. The modes are the whole cell's, at the lower cutoff. Structures and charges are r²SCAN's. In, Ga and Zn count as bonded to O within 2.65, 2.35 and 2.5 Å, and to H within 2.45, 2.2 and 2.25. A bond to O is broken or made if it passes that by 0.15 Å on both sides. Coordinates are in Å from the O, the vacant site, the H or the middle of two H.", "film's_making": "The film is modelled by 8 cubic, periodic and stoichiometric cells of 171 atoms, with no surface and no hydrogen of their own. A learned potential cooled each from a melt, at 10 K/ps from 1,900 to 700 K, at no pressure. r²SCAN relaxed the cells to zero pressure, though a cube keeps a shear stress of about 1 GPa, and aged them: it put a vacancy (neutral, and +2) or a proton at each O, or a hydride beside each metal atom, relaxed, undid that and relaxed again, and kept any form that was over 0.04 eV lower with no O–O or metal–metal bond. A wider search can still find lower ones. A sputtered or ALD film isn't made so, and its structure may differ.", "known_errors": "At 34 sites r²SCAN's search was repeated with twice the effort and another seed. Of their 50 lowest barriers, 37 stayed within 0.05 eV. The rest moved by a median of 24%, and three several-fold, mostly as the defect began in another form. At the full cutoff and with opposite finite differences, 12 hops' r²SCAN prefactors moved by 0.08 of a decade (root mean square; 20%), but the harmonic approximation itself wasn't tested. Converged again in cells eight times as large, in r²SCAN at the lower cutoff, 61 barriers moved by 0.10 eV (root mean square; 12% of their mean), and most where the defect rearranges the film widely. Nine more had saddles whose filled level lay over r²SCAN's conduction edge or within 0.3 eV of it, and at least four of those ionised. Even with their electrons kept at the defect, the nine fell by 25% on average (17% in HSE06 at those structures), and two by over 75%. At the same structures, 31 r²SCAN barriers differed in VASP by 0.05 eV (root mean square; 6%). Against the RPA at the same structures, 36 barriers of defects with H were on average 12% lower in r²SCAN, and 7 to 8% in HSE06 and DD-PBE0, while HISS's scattered by 12%. For 24 of bare vacancies, the root mean square difference was 5% in HSE06 and DD-PBE0, 10% in r²SCAN and 14% in HISS. ", "lab_check": "We found no measurement of single hops in a film, or of H⁻'s, so only H⁺'s long-range diffusion was tested. For H⁺ in crystalline In₂O₃, HSE06's diffusivity at 450 °C was 6 times the measured one, within our bar of 30 times, but its activation energy was 44% (0.21 eV) too high, which misses our bar of 25%. In amorphous InGaZnO₄, HSE06's diffusivity (a geometric mean of eight cells) was off from four measured ones by a factor of 12 (from the logarithms' root mean square), within the bar of 30, being about 12 times too low at 100 °C and 19 times too high at 400. Its activation energy was 54% (0.44 eV) over the slope through those four, which misses the bar of 25%, and the other methods' were 46 to 68% over. The search was widened after the first comparison, in which HSE06 had a factor of 14 and 61%. The four are from one study, by way of a later paper's figure, of films rich in H whose ratio we took to be 1:1:1, and don't lie on one line: deuterium's slope up to 200 °C is 0.89 eV, and H's from 300 °C is 1.29. In crystalline ZnO, where we set no bar as measured slopes disagree, HSE06's diffusivity at 300 °C was about 85 times two measured ones, which traps may lower. Models of films' anneals and transistors' drift that were built on like calculations have missed their tests against measurements.", "cell": {"atoms": "In18 Ga36 Zn18 O99", "side_Å": 12.81, "film's_density_g/cm³": 5.66}, "site": "cell 7, site 73, an O that was chosen at random, apart from its cell's others", "charges": [{"charge": "+1", "start": {"hydrogen_is": "a hydroxyl", "hydrogen": [{"nearest_O_Å": 1.0, "next_O_Å": 1.65, "between_those_O_Å": 2.61, "nearest_O's_metals": "Ga at 1.88 Å (4 O), In at 2.21 Å (6 O)", "Bader_charge_e": 0.62}]}, "search": "18 relaxations at neighbouring places, 30 NEBs and 38 saddles", "hops": [{"hop": "the proton moves to another O", "saddles_on_the_way": 1, "H_moves_Å": [1.21], "film's_change": {"furthest_move": "Zn by 0.59 Å", "move_over_0.5_Å": "1 Zn and 1 O", "bonds_broken": "1 Ga–O and 1 Zn–O", "bonds_made": "1 Zn–O"}, "saddle": {"its_unstable_mode_moves_most": "H", "hydrogen": [{"nearest_O_Å": 1.223, "next_O_Å": 1.26, "between_those_O_Å": 2.43, "nearest_O's_metals": "Ga at 1.90 Å (5 O), Ga at 2.00 Å (5 O), In at 2.46 Å (6 O)", "Bader_charge_e": 0.62}], "atoms_within_3.5_Å_of_the_moving_H_xyz": "H 0.00 0.00 0.00; O 0.82 -0.12 -0.90; O -0.78 0.60 0.78; In -0.01 2.18 -0.57; O -1.31 -1.87 -0.79; Ga 0.14 -1.57 -1.93; Ga 2.39 -1.11 -0.16; Ga -2.61 0.35 0.94; O 1.13 -2.71 -0.57; O 1.67 2.51 0.70; O -1.58 1.97 -2.02; O 2.41 -1.43 1.73; Ga -0.68 -3.22 0.31; Zn -1.08 2.33 2.16; O 3.44 0.43 -0.22", "imaginary_wavenumber_cm⁻¹": 1049}, "end": {"hydrogen_is": "a hydroxyl", "hydrogen": [{"nearest_O_Å": 1.004, "next_O_Å": 1.74, "between_those_O_Å": 2.66, "nearest_O's_metals": "Ga at 1.93 Å (5 O), Ga at 2.06 Å (5 O), In at 2.53 Å (6 O)", "Bader_charge_e": 0.62}]}, "end_over_the_start_eV": {"r²SCAN": 0.72, "HSE06": 0.68, "DD-PBE0": 0.66, "HISS": 0.63, "HSE06, relaxed": 0.68}, "barrier_eV": {"r²SCAN": 0.87, "HSE06": 0.84, "DD-PBE0": 0.85, "HISS": 0.85, "HSE06, relaxed": 0.84}, "barrier's_range_across_methods": {"eV": 0.03, "percent_of_their_mean": 3}, "zero-point_change_eV": -0.1, "rates": {"100 °C": {"prefactor_THz": 250.0, "log10_of_the_rate_per_second": {"r²SCAN": 2.6, "HSE06": 3.0, "DD-PBE0": 2.9, "HISS": 2.9, "HSE06, relaxed": 3.0}, "range_in_decades": 0.4, "H's_rate_over_D's": 3.3}, "250 °C": {"prefactor_THz": 96.0, "log10_of_the_rate_per_second": {"r²SCAN": 5.6, "HSE06": 5.8, "DD-PBE0": 5.8, "HISS": 5.8, "HSE06, relaxed": 5.8}, "range_in_decades": 0.3, "H's_rate_over_D's": 2.5}, "400 °C": {"prefactor_THz": 59.0, "log10_of_the_rate_per_second": {"r²SCAN": 7.2, "HSE06": 7.4, "DD-PBE0": 7.4, "HISS": 7.4, "HSE06, relaxed": 7.4}, "range_in_decades": 0.2, "H's_rate_over_D's": 2.1}}}, {"hop": "the proton moves to another O", "saddles_on_the_way": 1, "H_moves_Å": [3.21], "film's_change": {"furthest_move": "O by 0.50 Å", "bonds_broken": "1 Ga–O"}, "saddle": {"its_unstable_mode_moves_most": "H", "hydrogen": [{"nearest_O_Å": 1.15, "next_O_Å": 1.32, "between_those_O_Å": 2.44, "nearest_O's_metals": "Ga at 1.87 Å (4 O), Zn at 1.92 Å (4 O), Zn at 2.26 Å (5 O)", "Bader_charge_e": 0.62}], "atoms_within_3.5_Å_of_the_moving_H_xyz": "H 0.00 0.00 0.00; O 0.33 0.63 0.90; O -0.66 -0.43 -1.06; Zn -1.20 1.65 0.34; Ga 0.40 -0.53 2.36; In 0.09 0.92 -2.54; O 1.77 1.49 -1.39; O -0.50 -2.04 1.72; Ga -2.48 -0.60 -1.01; Zn 2.25 1.72 0.42; O -0.82 2.53 -1.40; Ga 1.18 -2.75 0.90; O 2.04 -1.27 2.07; O -2.98 1.08 -0.27; O 2.52 -2.38 -0.38", "imaginary_wavenumber_cm⁻¹": 613}, "end": {"hydrogen_is": "a hydroxyl", "hydrogen": [{"nearest_O_Å": 0.977, "next_O_Å": 2.1, "between_those_O_Å": 2.79, "nearest_O's_metals": "Ga at 1.92 Å (4 O), Zn at 1.96 Å (5 O), Zn at 2.50 Å (5 O)", "Bader_charge_e": 0.61}]}, "end_over_the_start_eV": {"r²SCAN": 0.76, "HSE06": 0.78, "DD-PBE0": 0.79, "HISS": 0.82}, "barrier_eV": {"r²SCAN": 0.93, "HSE06": 0.95, "DD-PBE0": 0.98, "HISS": 1.02, "HSE06, relaxed": 0.95}, "barrier's_range_across_methods": {"eV": 0.1, "percent_of_their_mean": 10}, "zero-point_change_eV": -0.11, "rates": {"100 °C": {"prefactor_THz": 280.0, "log10_of_the_rate_per_second": {"r²SCAN": 1.9, "HSE06": 1.6, "DD-PBE0": 1.2, "HISS": 0.6, "HSE06, relaxed": 1.6}, "range_in_decades": 1.3, "H's_rate_over_D's": 3.1}, "250 °C": {"prefactor_THz": 120.0, "log10_of_the_rate_per_second": {"r²SCAN": 5.1, "HSE06": 4.9, "DD-PBE0": 4.6, "HISS": 4.2, "HSE06, relaxed": 4.9}, "range_in_decades": 1.0, "H's_rate_over_D's": 2.3}, "400 °C": {"prefactor_THz": 73.0, "log10_of_the_rate_per_second": {"r²SCAN": 6.9, "HSE06": 6.7, "DD-PBE0": 6.5, "HISS": 6.2, "HSE06, relaxed": 6.7}, "range_in_decades": 0.7, "H's_rate_over_D's": 1.9}}, "notes": ["At the end, relaxing in HSE06 led to another structure, with a move of 1.5 Å, so that has no value."]}, {"hop": "the proton moves to another O", "saddles_on_the_way": 2, "at_the_highest": "H turns on its O", "H_moves_Å": [3.85], "film's_change": {"furthest_move": "O by 0.54 Å", "move_over_0.5_Å": "1 O"}, "saddle": {"its_unstable_mode_moves_most": "H", "hydrogen": [{"nearest_O_Å": 0.973, "next_O_Å": 2.09, "between_those_O_Å": 2.69, "nearest_O's_metals": "Ga at 1.89 Å (4 O), Ga at 2.02 Å (5 O)", "Bader_charge_e": 0.6}], "atoms_within_3.5_Å_of_the_moving_H_xyz": "H 0.00 0.00 0.00; O -0.39 -0.63 0.63; O 0.92 -0.76 -1.72; Ga -1.32 -1.46 -0.80; Ga 0.79 0.17 2.06; O 2.08 0.43 0.67; O -1.57 0.00 -1.89; Ga 2.14 0.73 -1.30; O -1.24 2.40 -0.03; Ga -0.10 0.27 -3.03; O -0.96 0.82 2.79; O 0.80 1.81 -2.44; O -2.79 -1.75 0.35; O 1.06 -1.39 3.02", "imaginary_wavenumber_cm⁻¹": 469}, "end": {"hydrogen_is": "a hydroxyl", "hydrogen": [{"nearest_O_Å": 0.973, "next_O_Å": 2.28, "between_those_O_Å": 2.83, "nearest_O's_metals": "Ga at 1.90 Å (5 O), Ga at 2.10 Å (5 O), In at 2.34 Å (6 O)", "Bader_charge_e": 0.6}]}, "end_over_the_start_eV": {"r²SCAN": 0.4, "HSE06": 0.37, "DD-PBE0": 0.35, "HISS": 0.32, "HSE06, relaxed": 0.36}, "barrier_eV": {"r²SCAN": 1.05, "HSE06": 0.99, "DD-PBE0": 0.97, "HISS": 0.93, "HSE06, relaxed": 0.98}, "barrier's_range_across_methods": {"eV": 0.12, "percent_of_their_mean": 12}, "zero-point_change_eV": 0.02, "rates": {"100 °C": {"prefactor_THz": 6.1, "log10_of_the_rate_per_second": {"r²SCAN": -1.4, "HSE06": -0.6, "DD-PBE0": -0.3, "HISS": 0.2, "HSE06, relaxed": -0.5}, "range_in_decades": 1.6, "H's_rate_over_D's": 1.2}, "250 °C": {"prefactor_THz": 7.7, "log10_of_the_rate_per_second": {"r²SCAN": 2.8, "HSE06": 3.3, "DD-PBE0": 3.5, "HISS": 3.9, "HSE06, relaxed": 3.4}, "range_in_decades": 1.1, "H's_rate_over_D's": 1.2}, "400 °C": {"prefactor_THz": 8.8, "log10_of_the_rate_per_second": {"r²SCAN": 5.1, "HSE06": 5.5, "DD-PBE0": 5.7, "HISS": 6.0, "HSE06, relaxed": 5.6}, "range_in_decades": 0.9, "H's_rate_over_D's": 1.2}}}]}, {"charge": "−1", "start": {"hydrogen_is": "H on metal", "hydrogen": [{"nearest_O_Å": 2.186, "its_metals": "In at 1.75 Å (5 O), Ga at 1.81 Å (4 O)", "Bader_charge_e": -0.41}]}, "search": "41 relaxations at neighbouring places, 32 NEBs and 33 saddles", "hops": [{"hop": "H moves among the metals", "saddles_on_the_way": 1, "H_moves_Å": [2.2], "film's_change": {"furthest_move": "O by 1.50 Å", "move_over_0.5_Å": "2 O", "bonds_broken": "2 Zn–O", "bonds_made": "1 In–O"}, "saddle": {"its_unstable_mode_moves_most": "O", "hydrogen": [{"nearest_O_Å": 2.361, "its_metals": "In at 1.84 Å (5 O), Zn at 1.84 Å (4 O)", "Bader_charge_e": -0.36}], "moving_O's_metals": "Ga at 1.78 Å (4 O), Ga at 1.80 Å (4 O)", "atoms_within_3.5_Å_of_the_moving_O_xyz": "O 0.00 0.00 0.00; Ga -1.18 0.58 -1.20; Ga 0.82 -0.14 1.60; H 2.31 0.97 -0.89; O -1.91 -0.91 -1.95; Zn -1.79 -1.30 1.86; O 0.34 1.26 2.63; O 2.62 -0.33 1.35; In 1.34 2.54 -1.03; O -0.39 1.59 -2.62; O -2.40 0.53 1.88; O -2.45 1.82 -0.68; O 0.01 -1.50 2.76; O 0.92 -1.17 -2.85; Ga -0.68 -2.10 -2.67", "imaginary_wavenumber_cm⁻¹": 125}, "end": {"hydrogen_is": "H on metal", "hydrogen": [{"nearest_O_Å": 2.483, "its_metals": "Zn at 1.58 Å (3 O), In at 2.07 Å (5 O)", "Bader_charge_e": -0.39}]}, "end_over_the_start_eV": {"r²SCAN": 0.22, "HSE06": 0.23, "DD-PBE0": 0.22, "HISS": 0.14, "HSE06, relaxed": 0.23}, "barrier_eV": {"r²SCAN": 0.53, "HSE06": 0.52, "DD-PBE0": 0.52, "HISS": 0.51, "HSE06, relaxed": 0.52}, "barrier's_range_across_methods": {"eV": 0.02, "percent_of_their_mean": 5}, "zero-point_change_eV": -0.02, "rates": {"100 °C": {"prefactor_THz": 8.4, "log10_of_the_rate_per_second": {"r²SCAN": 5.8, "HSE06": 5.9, "DD-PBE0": 5.9, "HISS": 6.1, "HSE06, relaxed": 5.9}, "range_in_decades": 0.3, "H's_rate_over_D's": 1.2}, "250 °C": {"prefactor_THz": 7.5, "log10_of_the_rate_per_second": {"r²SCAN": 7.8, "HSE06": 7.9, "DD-PBE0": 7.9, "HISS": 8.0, "HSE06, relaxed": 7.8}, "range_in_decades": 0.2, "H's_rate_over_D's": 1.2}, "400 °C": {"prefactor_THz": 7.0, "log10_of_the_rate_per_second": {"r²SCAN": 8.9, "HSE06": 9.0, "DD-PBE0": 9.0, "HISS": 9.1, "HSE06, relaxed": 8.9}, "range_in_decades": 0.2, "H's_rate_over_D's": 1.1}}}, {"hop": "from H on metal to a hydroxyl", "saddles_on_the_way": 1, "H_moves_Å": [2.3], "film's_change": {"furthest_move": "O by 0.65 Å", "move_over_0.5_Å": "3 O and 2 Ga", "bonds_broken": "1 In–O and 1 Ga–O", "bonds_made": "1 In–O and 3 Ga–O"}, "saddle": {"its_unstable_mode_moves_most": "H", "hydrogen": [{"nearest_O_Å": 1.533, "its_metals": "In at 1.80 Å (4 O)", "Bader_charge_e": -0.03}], "atoms_within_3.5_Å_of_the_moving_H_xyz": "H 0.00 0.00 0.00; O 0.97 0.62 1.01; In -0.58 0.53 -1.62; Ga 2.18 -0.88 1.08; O 0.97 -2.31 0.72; Ga -0.81 -2.24 1.10; O -1.25 -0.85 2.17; Ga 2.03 1.74 -0.29; O 0.59 2.33 -1.32; O 2.92 0.01 -0.51; O -2.09 2.00 -0.94; In 0.23 0.25 3.07; O -1.96 -2.47 -0.30; O 0.80 -0.22 -3.19; Zn 2.46 -0.76 -2.28; O -0.82 3.07 1.40", "imaginary_wavenumber_cm⁻¹": 954}, "end": {"hydrogen_is": "a hydroxyl", "hydrogen": [{"nearest_O_Å": 0.974, "next_O_Å": 2.27, "between_those_O_Å": 2.76, "nearest_O's_metals": "Ga at 2.06 Å (5 O), Ga at 2.22 Å (5 O), In at 2.25 Å (6 O)", "Bader_charge_e": 0.54}], "trapped_electrons": {"of_the_highest_filled_level": "In with 4 O has 28% (and gains 0.88 e), Ga with 4 O has 7% (and gains 0.16 e)", "closest_of_those_metals": "In–Ga at 2.72 Å, against 3.01 in the perfect film"}}, "end_over_the_start_eV": {"r²SCAN": -0.21, "HSE06": -0.27, "DD-PBE0": -0.25, "HISS": -0.23, "HSE06, relaxed": -0.32}, "barrier_eV": {"r²SCAN": 0.79, "HSE06": 0.86, "DD-PBE0": 0.89, "HISS": 0.92, "HSE06, relaxed": 0.88}, "barrier's_range_across_methods": {"eV": 0.13, "percent_of_their_mean": 15}, "zero-point_change_eV": -0.03, "rates": {"100 °C": {"prefactor_THz": 8.1, "log10_of_the_rate_per_second": {"r²SCAN": 2.2, "HSE06": 1.3, "DD-PBE0": 0.9, "HISS": 0.5, "HSE06, relaxed": 1.0}, "range_in_decades": 1.7, "H's_rate_over_D's": 2.7}, "250 °C": {"prefactor_THz": 4.7, "log10_of_the_rate_per_second": {"r²SCAN": 5.0, "HSE06": 4.4, "DD-PBE0": 4.1, "HISS": 3.8, "HSE06, relaxed": 4.2}, "range_in_decades": 1.2, "H's_rate_over_D's": 1.9}, "400 °C": {"prefactor_THz": 3.7, "log10_of_the_rate_per_second": {"r²SCAN": 6.6, "HSE06": 6.2, "DD-PBE0": 5.9, "HISS": 5.7, "HSE06, relaxed": 6.0}, "range_in_decades": 1.0, "H's_rate_over_D's": 1.7}}, "notes": ["At the end, in r²SCAN, the highest filled level lies over the conduction edge or within 0.3 eV of it, so in a larger cell the band may take its electrons."]}]}], "note_on_the_runs": "A run of rough relaxations has up to four, with the time of all and the steps of the longest.", "run_times": ["rough r²SCAN relaxations of a search, in our DFT code, 17 runs (172 atoms): 129 to 576 s each on 8 vCPUs (AMD EPYC).", "rough r²SCAN bands, with their saddles and descents, in our DFT code, 62 runs (172 atoms): 89 to 2,312 s each on 8 vCPUs (AMD EPYC, Intel Xeon).", "r²SCAN saddle search and single point, in our DFT code, 5 runs (172 atoms): 319 to 347 s each on 8 vCPUs (AMD EPYC, Intel Xeon).", "single points in HSE06, DD-PBE0, HISS, with the search for lower states, in our DFT code, 10 runs (172 atoms): 40 to 51 s each on one H200.", "HSE06 saddle search and single point, in our DFT code, 5 runs (172 atoms): 25 to 35 s each on one H200.", "r²SCAN relaxation and single point, in our DFT code, 5 runs (172 atoms): 194 to 304 s each on 8 vCPUs (AMD EPYC).", "HSE06 relaxation and single point, in our DFT code, 5 runs (172 atoms): 20 to 29 s each on one H200.", "the whole cell's rough r²SCAN force constants, by finite differences, in our DFT code, 7 runs (172 atoms): 165 to 240 s each on one H200."]}